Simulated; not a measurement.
{"formula": "LiGeSbTe3", "space_group": "P3m1", "property": "effective masses", "method": {"name": "r²SCAN+rVV10 without spin–orbit coupling or phonons, as the bare bands' conductivity masses, averaged over each edge's carriers at 300 K", "program": "The DFT code and BoltzTraP2 26.3.1", "known_error": "In our tests against HSE06 with spin–orbit coupling, r²SCAN's mean masses were 8% off for the electrons of 12 semiconductors and 13% off for the holes of nine, which were mostly too light."}, "notes": ["A carrier's mass is the harmonic mean over directions.", "The distance to the next band is the least at one k-point, among the states within 0.1 eV of the edge.", "Spin–orbit coupling on its heavy atoms can change the masses markedly.", "Coordinates of k are in the reciprocal axes of the conventional cell.", "The remaining notes are on the crystal's structure and ground state.", "Without spin–orbit coupling, a narrow gap in r²SCAN+rVV10 of a compound of Sb, Te, Hg or Tl can be too wide as well as too narrow.", "With spin–orbit coupling a gap in r²SCAN+rVV10 is usually too narrow, so it needn't be nearer the real one than the gap without."], "values": {"electron_mass_mₑ": 0.33, "electron_masses_by_direction_mₑ": {"in the ab plane": 0.25, "along c": 0.92}, "electron_density_of_states_mass_mₑ": 1.3, "effective_density_of_conduction_states_at_300_K_per_cm3": 3.7e+19, "conduction_bottom_at": "near k = (0.07, 0, 0.38)", "distance_to_the_next_conduction_band_eV": 0.02, "hole_mass_mₑ": 0.34, "hole_masses_by_direction_mₑ": {"in the ab plane": 0.32, "along c": 0.4}, "hole_density_of_states_mass_mₑ": 1.4, "effective_density_of_valence_states_at_300_K_per_cm3": 4.3e+19, "valence_top_at": "near k = (0.15, 0, 0.33)", "distance_to_the_next_valence_band_eV": 0.2}, "structure": {"cell": {"a": 4.252, "c": 10.596}, "sites": [["Li", "1a", 0, 0, 0], ["Ge", "1b", "1/3", "2/3", 0.3136], ["Sb", "1c", "2/3", "1/3", 0.6677], ["Te", "1a", 0, 0, 0.4973], ["Te", "1b", "1/3", "2/3", 0.8433], ["Te", "1c", "2/3", "1/3", 0.1713]], "relaxed_in": "r²SCAN+rVV10", "starting_structure": "a calculated one from the Materials Project"}, "ground_state": {"method": "r²SCAN+rVV10", "program": "dft", "energy_above_hull_meV_per_atom": 34, "magnetic_order": "none"}, "run_times": {"this_property": ["r²SCAN+rVV10 single point with band energies, 2 runs (6 atoms, 144 k-points): 7 s (bands at 1 k-point) and 13 s (bands at 50 k-points) on 4 vCPUs (Intel Xeon).", "r²SCAN+rVV10 single point with band energies, 5 runs (6 atoms, 144 k-points): from 6 s (bands at 222 k-points) to 28 s (bands at 320 k-points) on 16 vCPUs, summing to 72 s.", "BoltzTraP2, band interpolation and Boltzmann transport (6 atoms, 5 bands, 739 irreducible k-points): 39 s on 4 vCPUs (Intel Xeon).", "Together these used 23 vCPU-minutes."]}}